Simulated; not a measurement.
{"formula": "SrVO3", "space_group": "Pm-3m", "property": "electron–phonon coupling and superconductivity", "method": {"name": "An attempt at harmonic phonons and their coupling to the electrons by linear response in r²SCAN, without spin–orbit coupling, and then at the isotropic Eliashberg equations, with an assumed μ* of 0.13, the conventional value (arXiv:cond-mat/9604124), which we take at the phonons' root mean square energy", "program": "dft", "known_error": "In our tests on 39 superconductors it gave 0.3 to 5.5 times the measured transition temperature, and typically 1.3 times, on 20 its λ was typically 1.5 times the value inferred from experiment, and a few metals that hardly superconduct, or don't, got transitions of up to 12 K."}, "notes": ["The remaining notes are on the crystal's structure and ground state.", "Without a U, r²SCAN can turn an insulating oxide or halide with moments into a metal.", "r²SCAN can give a metal moments that are too large, or that the real one lacks, and can choose the wrong order."], "caution": "Some of these results are doubtful; see the notes after them.", "structure": {"cell": {"a": 3.841}, "sites": [["Sr", "1a", 0, 0, 0], ["V", "1b", 0.5, 0.5, 0.5], ["O", "3c", 0, 0.5, 0.5]], "relaxed_in": "r²SCAN", "starting_structure": "a measured one from the Crystallography Open Database"}, "values": {"electron_phonon_coupling_lambda": null, "superconducting_temperature_K": null}, "measured": ["The measured resistivity is 26 μΩ cm, at 300 K, on a single crystal (quoted by Oka et al., arXiv:1512.03588, 2015).", "The measured Sommerfeld coefficient is 8.18 mJ/K² per mole of formula units, from about 0.5 to 20 K, by heat-pulse calorimetry, on a polycrystal (Inoue et al., arXiv:cond-mat/9801073, 1998).", "A measured resistivity includes scattering by defects, and in a magnet by spins.", "A measured coefficient includes the enhancement of the electrons' mass by phonons and by spin fluctuations."], "ground_state": {"method": "r²SCAN", "program": "dft", "energy_above_hull_meV_per_atom": 0, "magnetic_order": "ferromagnetic"}, "notes_on_the_results": {"notes": ["No value is given. The ground state has moments, which a run in PBEsol didn't keep, and this calculation is of the crystal without them.", "The run's numbers follow all the same. They may be far off.", "The DFT code relaxed the crystal again in r²SCAN, where its volume is 1.0% smaller. Linear response gave its harmonic phonons and their coupling to the electrons, on a mesh that stands for a supercell 13 Å wide. The electrons' smearing of 0.4 eV, with which the phonons were calculated, can hide a weak charge-density wave.", "Coupling: λ = 0.22, with 0.32 states per eV per atom at r²SCAN's Fermi level. The phonons that couple have a logarithmic mean of 41.1 meV and a root mean square of 49.3 meV, so λ⟨ω²⟩ = 532 meV². That product goes inversely as the mass of the atoms that move, so it compares the strength of scattering only between crystals of like masses. The highest phonon is 93.0 meV.", "Phonons under 46.8 meV give half of λ. By wavevector, the 34% of the zone that couples most strongly gives half. The three lowest of the 15 branches give 15%. By the atoms that move, Sr gives 0.03, V gives 0.05 and O gives 0.13.", "Transition: the isotropic Eliashberg equations give none down to 0.1 K with an assumed repulsion of μ* = 0.13, or even 0.10.", "The coupling makes the electrons 1 + λ = 1.22 times as heavy, and with that their heat capacity over the temperature is γ = 4.64 mJ/(mol K²) per formula unit. The bands alone give a plasma energy of E = 4.2 eV and a Fermi speed of v = 0.48 × 10⁶ m/s, in the mean over directions. With no isotropic transition, no gap, penetration depth or coherence length is given.", "With an eighth of the points on the mesh for the Fermi surface, λ comes out within 1%. The full mesh's density of states is within 3% of the converged one. The phonons' own mesh wasn't refined.", "The remaining notes are on the crystal's structure and ground state.", "The V ions lie on a symmetry axis and, by a rough count from the net moment, may have their d level partly filled, and no run started from a Jahn–Teller distortion that alternates from ion to ion. So r²SCAN could have missed a gap that needs such a distortion, or an order of the orbitals or charges."]}, "run_times": {"this_property": ["r²SCAN single point, 2 runs (5 atoms): 1 s (256 k-points) and 2 s (1,458 k-points) on 4 vCPUs (Intel Xeon).", "r²SCAN relaxation (5 atoms, 686 k-points, 4 steps): 5 s on 4 vCPUs (Intel Xeon).", "r²SCAN DFPT electron–phonon coupling with its ground state, Boltzmann resistivity and Eliashberg equations (5 atoms, 864 k-points, 32-point q-mesh, 16,384-point fine k- and q-mesh): 11 min on 16 vCPUs (Intel Xeon).", "Together these used 2.9 vCPU-hours."]}}